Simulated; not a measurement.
{"formula": "Ca2Ni15Al2", "space_group": "R-3m", "property": "Bader charges", "method": {"name": "r²SCAN, with Bader's analysis of the density", "program": "our DFT code", "known_error": "In our tests on over 100 crystals, our DFT code's and VASP's mean charges of an element differed by 0.01 e in the median, and by about 0.3 e at most, in perchlorates, where our DFT code's match a calculation with all the electrons."}, "notes": ["Sites are numbered by element in the order of the structure's list, and are given only where an element's atoms differ by 0.05 e or more.", "A Bader charge is not an oxidation state: in a salt it's usually smaller, and in an alloy it also counts how the atoms share the space.", "Our own script averages the atoms' charges, and gives any maximum of the density on a bond between two like atoms of a non-metal or metalloid to those atoms.", "Electrons between the atoms, as in an electride, count as an atom's unless the density has a maximum there.", "The remaining notes are on the crystal's structure and ground state.", "r²SCAN can give a metal moments that are too large, or that the real one lacks, and can choose the wrong order."], "structure": {"cell": {"a": 8.268, "c": 12.151}, "sites": [["Ca", "6c", 0, 0, 0.3516], ["Ni", "9d", 0.5, 0, 0.5], ["Ni", "18f", 0.2904, 0, 0], ["Ni", "18h", 0.1635, 0.8365, 0.1789], ["Al", "6c", 0, 0, 0.1042]], "relaxed_in": "r²SCAN", "starting_structure": "a calculated one from the Alexandria database"}, "values": {"mean_charges_e": {"Ca": 1.36, "Ni": -0.4, "Al": 1.67}, "charges_of_unlike_sites_e": {"Ni1": -0.6, "Ni2": -0.28, "Ni3": -0.43}, "mean_basin_volumes_Å3": {"Ca": 12.2, "Ni": 13.4, "Al": 7.1}}, "ground_state": {"method": "r²SCAN", "program": "our DFT code", "energy_above_hull_meV_per_atom": 68, "magnetic_order": "ferromagnetic"}, "run_times": {"this_property": ["Our DFT code, r²SCAN single point with Bader charges (19 atoms, 400 k-points, spin-polarised): 80 s on 16 vCPUs (Intel Xeon)."]}}